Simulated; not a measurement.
{"kind": "a ferroelectric domain wall's energy and its barrier to moving", "material": "ZnO", "phase": "wurtzite (P6₃mc), whose non-polar parent has flat hexagonal layers. That phase is assumed, and needn't be the stable one, nor switch in practice", "condition": "a bulk crystal strained across its polar axis, by +2% in both directions, with c relaxed, as in a film", "wall": "180° wall on (11-20), the armchair inversion boundary", "method": "Plane-wave PAW DFT at 0 K, with no applied field and no zero-point energy, in our DFT code, whose builds are named with the runs below. The main method is r²SCAN+rVV10, on whose forces the structures were relaxed. The periodic cell has 60 sites and two walls, and is 25 Å long. Its first two vectors are the single domain's, and its third was free, under that domain's own stress, so that the energies are enthalpies. The two domains were joined at a plane and relaxed, from 3 starts. The learned potential PET-MAD then relaxed 15 shaken or shifted copies of one wall, and found no other low form that passed our tests. The step is a climbing elastic band of 7 images, on which one wall moves by 1.65 Å to its next like place, everywhere at once. PET-MAD relaxed 4 starting paths, and DFT 1 of them, with steps that the potential proposed. All that was done again in r²SCAN and PBEsol, each from its own relaxed crystal. The values in LDA and HSE06 are single points on the main method's structures, stretched to each one's own lattice, which tend to agree better than separate relaxations would. Our DFT code's energies are on a 4×4×1 k-mesh through Γ, where the relaxations had it shifted, at a cutoff of 540 eV (510 in HSE06). Its search for lower electronic states was on for each of those points, which were closed shells, without spin. A real wall moves far more easily, by small nuclei and with the help of heat.", "numerical_checks": "In a few early wurtzites and PbTiO₃, VASP's wall energies and barriers on the same structures lay within 3% of these. In 19 walls a search three times as wide changed no energy by over 0.1%, and lowered no barrier by over 3.4 mJ/m² (7%). In short cells of 17 wurtzites and PbTiO₃ the RPA's wall energies lay 3 to 14% over r²SCAN's, and its barriers within 9%. In AgI, CuI and CuBr its energies were 25 to 290% higher, and its barriers up to 41%. In nine fluorites its energies lay within 3%, but for the Pbca wall's, which were about 10 mJ/m² (35 to 71%) lower, and its barriers were up to 54% higher. In longer cells GaN's values moved by under 1%, and the energy and barrier of PbTiO₃'s 90° wall by 1.5 and 11%.", "series": ["The 180° wall on (11-20), the armchair inversion boundary, in bulk ZnO that is strained across its polar axis, changing the biaxial strain"], "lab_check": "No measured barrier or binding energy was found, nor any directly measured wall energy, so those are unchecked. The main method met five of six marks on walls' structure and gap, which were set beforehand. At GaN's (10-10) wall one domain's Ga layers lie 7.5 pm along c from the other's N layers, against a measured 8 ± 1 (7% less), and the wall expands by 4.7 pm, against 0 ± 4, which is the miss (1.7% of the planes' spacing; Labat et al., doi:10.1021/acsnano.5b03857). That plane is lower than (11-20), as is seen. The gap there is unchanged within 0.4%, where luminescence suggests a fall of 0.55% (arXiv:1607.04036). That met its mark only barely, so small changes of a gap shouldn't be trusted. In GaN with 31% Sc, the steps between facing columns are 2% larger for the metals, and 15% smaller for N, than those imaged in a film that its authors modelled at that share (arXiv:2312.08645).", "wall_energy_mJ_per_m2": {"r²SCAN+rVV10": 180.9, "r²SCAN": 165.8, "PBEsol": 160.5, "LDA": 185.7, "HSE06": 147.1}, "barrier_to_one_step_mJ_per_m2": {"r²SCAN+rVV10": 98.1, "r²SCAN": 98.7, "PBEsol": 98.4, "LDA": 108.0, "HSE06": 100.9}, "agreement": "The methods agree on the sign of the wall's energy, and span 21% of the largest value. The methods agree on the sign of the barrier, and span 9% of the largest value.", "frame": "The wall lies in the xy plane, with the domain A above it and B below, and a step moves it upwards, so that B grows. From the non-polar parent, A's cations are shifted against its anions towards +x, and B's towards −x, and at a 90° wall both towards +z as well. A row is a line of atoms along x.", "in_r²SCAN+rVV10": {"single_domain": {"lattice_Å": {"a": 3.29, "c": 5.081}, "tensile_stress_GPa": {"a": 4.2, "c": 0.0}, "change_of_polarisation_as_the_wall_passes_by_Berry_phases_µC_per_cm2": 152.5}, "expansion_across_the_wall_pm": 6, "offset_of_A's_cation_lattice_from_B's_along_x_and_y_pm": [62, 0], "rows_across_the_wall": {"columns": "element, height above the wall (Å), shift along x (Å) from the middle of its three anions in the basal plane and the two along c", "rows": ["Zn -5.8 -0.554", "Zn -5.8 -0.553", "Zn -4.1 -0.555", "Zn -4.1 -0.555", "Zn -2.5 -0.548", "Zn -2.5 -0.548", "Zn -0.8 -0.410", "Zn -0.8 -0.410", "Zn 0.8 0.410", "Zn 0.8 0.410", "Zn 2.5 0.548", "Zn 2.5 0.548", "Zn 4.1 0.555", "Zn 4.1 0.555", "Zn 5.8 0.554", "Zn 5.8 0.554"]}, "bonds_and_charges": {"about": "An ion's neighbours are the counter-ions within 1.27 times the mean of its three shortest bonds.", "in_a_domain": {"Zn": {"ions_by_number_of_neighbours": {"4": 2}, "shortest_mean_longest_bond_Å": [1.979, 1.981, 1.987], "least_and_most_Bader_charge": [1.29, 1.29]}, "O": {"least_and_most_Bader_charge": [-1.29, -1.29]}}, "within_2.9_Å_of_the_wall": {"Zn": {"ions_by_number_of_neighbours": {"4": 8}, "shortest_mean_longest_bond_Å": [1.949, 1.982, 2.045], "least_and_most_Bader_charge": [1.29, 1.29]}, "O": {"least_and_most_Bader_charge": [-1.29, -1.29]}}, "the_same_at_the_top_of_the_step": {"Zn": {"ions_by_number_of_neighbours": {"4": 6}, "shortest_mean_longest_bond_Å": [1.938, 1.996, 2.39], "least_and_most_Bader_charge": [1.29, 1.3]}, "O": {"least_and_most_Bader_charge": [-1.3, -1.29]}}}, "step": {"wall's_area_in_the_cell_Å2": 29.0, "images'_energies_meV": [0, 64, 152, 177, 169, 177, 152, 64, 0], "share_of_the_step's_dipole_by_formal_charges": [0.0, 0.13, 0.26, 0.37, 0.5, 0.63, 0.74, 0.87, 1.0], "furthest_move": "Zn, by 0.54 Å", "order": "The cell's 2 moving rows go one after another.", "field_that_would_tilt_every_image_below_the_start_to_first_order_MV_per_cm": 13.0}}, "in_r²SCAN": {"lattice_Å": {"a": 3.3, "c": 5.1}, "tensile_stress_GPa": {"a": 4.2, "c": 0.0}, "change_of_polarisation_as_the_wall_passes_by_Berry_phases_µC_per_cm2": 152.3}, "in_PBEsol": {"lattice_Å": {"a": 3.294, "c": 5.104}, "tensile_stress_GPa": {"a": 4.1, "c": 0.0}, "change_of_polarisation_as_the_wall_passes_by_Berry_phases_µC_per_cm2": 153.9}, "band_edges": {"about": "On the k-mesh, with the potentials lined up in the middles of the domains.", "r²SCAN+rVV10": {"gap_of_a_single_domain_eV": 1.229, "gap_of_the_cell_with_walls_eV": 1.226, "shifts_of_its_valence_and_conduction_edges_eV": [0.02, 0.02]}, "HSE06": {"gap_of_a_single_domain_eV": 2.518, "gap_of_the_cell_with_walls_eV": 2.521, "shifts_of_its_valence_and_conduction_edges_eV": [0.02, 0.02]}}, "structure_in_r²SCAN+rVV10": {"about": "The atoms within 5.5 Å of the plane where the domains were joined, in Å.", "cell": [[5.081, 0.0, 0.0], [0.0, 5.699, 0.0], [-0.001, 2.85, 24.809]], "atoms": ["Zn -0.315 1.808 -4.143", "Zn 2.226 3.703 -4.143", "O 0.239 3.707 -4.141", "O 2.780 1.804 -4.141", "Zn -0.311 4.658 -2.492", "Zn 2.230 0.853 -2.492", "O 0.242 0.856 -2.498", "O 2.782 4.655 -2.498", "Zn -0.274 1.821 -0.867", "Zn 2.266 3.690 -0.867", "O 0.221 3.706 -0.856", "O 2.761 1.805 -0.856", "Zn 0.266 4.670 0.875", "Zn 2.807 0.841 0.875", "O -0.229 0.857 0.865", "O 2.311 4.654 0.865", "Zn 0.303 1.808 2.500", "Zn 2.843 3.703 2.500", "O -0.250 3.705 2.507", "O 2.291 1.805 2.507", "Zn 0.307 4.657 4.152", "Zn 2.847 0.853 4.152", "O -0.247 0.857 4.149", "O 2.293 4.654 4.149"]}, "run_times": ["r²SCAN+rVV10 relaxation of the unit cell in our DFT code, with starts or steps proposed by the learned potential PET-MAD, and its Berry phases, 2 runs (4 atoms): 22 to 25 s each on 8 vCPUs (AMD EPYC).", "r²SCAN+rVV10 relaxations and elastic bands of a clean wall in our DFT code, with starts or steps proposed by the learned potential PET-MAD (60 atoms): 489 s on 8 vCPUs (AMD EPYC).", "r²SCAN+rVV10 single points in our DFT code, with a search for lower electronic states (60 atoms): 69 s on 8 vCPUs (AMD EPYC).", "LDA relaxation of the unit cell in our DFT code, with starts or steps proposed by the learned potential PET-MAD, and its Berry phases, 2 runs (4 atoms): 22 to 30 s each on 8 vCPUs (AMD EPYC).", "LDA single points in our DFT code, with a search for lower electronic states (60 atoms): 42 s on 8 vCPUs (AMD EPYC).", "HSE06 relaxation of the unit cell in our DFT code, with starts or steps proposed by the learned potential PET-MAD, 2 runs (4 atoms): 25 to 57 s each on 8 vCPUs (AMD EPYC).", "HSE06 single points in our DFT code, with a search for lower electronic states (60 atoms): 34 s on one H100.", "r²SCAN relaxation of the unit cell in our DFT code, with starts or steps proposed by the learned potential PET-MAD, and its Berry phases, 2 runs (4 atoms): 22 to 23 s each on 8 vCPUs (AMD EPYC).", "r²SCAN relaxations and elastic bands of a clean wall in our DFT code, with starts or steps proposed by the learned potential PET-MAD (60 atoms): 913 s on 8 vCPUs (AMD EPYC).", "r²SCAN single points in our DFT code, with a search for lower electronic states (60 atoms): 100 s on 8 vCPUs (AMD EPYC).", "PBEsol relaxation of the unit cell in our DFT code, with starts or steps proposed by the learned potential PET-MAD, and its Berry phases, 2 runs (4 atoms): 19 to 22 s each on 8 vCPUs (AMD EPYC).", "PBEsol relaxations and elastic bands of a clean wall in our DFT code, with starts or steps proposed by the learned potential PET-MAD (60 atoms): 724 s on 8 vCPUs (AMD EPYC).", "PBEsol single points in our DFT code, with a search for lower electronic states (60 atoms): 49 s on 8 vCPUs (AMD EPYC)."]}